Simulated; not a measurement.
{"formula": "LuMn2Si2", "space_group": "I4/mmm", "property": "optical response and colour of a metal", "method": {"name": "r²SCAN", "program": "dft", "known_error": "In our tests on 21 metals, its reflectance near 633 nm missed the measured one by 4 percentage points in the median, but by 19 to 28 in copper, TiN and AuAl₂, and in an earlier test by 38 in VN."}, "notes": ["The spectrum is that of independent particles, without local fields or spin–orbit coupling. The free electrons' damping isn't calculated, but taken as 0.1 eV. The transitions between bands are smeared by 0.1 eV, and their lifetimes, which would smooth peaks and dips, are left out.", "A reflectance is a flat surface's at normal incidence, and the colour is that of its mirror reflection in daylight. They and ε are means over polarisations. The film is free-standing and has that mean ε, and the sunlight is AM1.5G. The sphere is far smaller than the wavelength, and a value for a range is a mean over photon energy. The dip is the lowest clear local minimum from 390 to 750 nm, and its place is only rough.", "These are the figures of the magnetic order that is given, and can change much with that order. The plasma energy and colour can be far off if the moments are false.", "The lowest plasmon is taken as the first energy at which ε₁ rises through zero with an ε₂ under 2, or under 5 if that zero is sharp. The strongest peak of energy loss can lie far higher. Over 8 eV ε₁ often grazes zero, so the plasmon can be many eV wide, and another zero could have counted. Its energy hasn't been tested against measurement.", "The remaining notes are on the crystal's structure and ground state.", "r²SCAN can give a metal moments that are too large, or that the real one lacks, and can choose the wrong order."], "structure": {"cell": {"a": 3.822, "c": 10.395}, "sites": [["Lu", "2a", 0, 0, 0], ["Mn", "4d", 0, 0.5, 0.25], ["Si", "4e", 0, 0, 0.3848]], "relaxed_in": "r²SCAN", "starting_structure": "a calculated one from the Materials Project"}, "values": {"unscreened_plasma_energy_of_free_electrons_eV": 3.45, "least_unscreened_plasma_energy_over_polarisations_eV": 3.32, "polarisation_of_plasmon_and_onset": "along c", "lowest_plasmon_eV": 17.54, "interband_onset_eV": null, "reflectance_percent": {"450 nm": 47, "550 nm": 49, "633 nm": 51, "650 nm": 51}, "permittivity_at_633_nm": {"ε1": 3.2, "ε2": 18}, "dip_in_reflectance": {"wavelength_nm": 500, "reflectance_percent": 45}, "interband_ε2": {"0.5 eV": 32, "0.75 eV": 32, "1 eV": 28, "1.25 eV": 23, "1.5 eV": 24, "2 eV": 18, "3 eV": 14, "5 eV": 8.0}, "colour_CIELAB": {"L*": 75, "a*": 3, "b*": 1, "C*": 3}, "sunlight_absorbed_by_an_opaque_piece_percent": 47, "daylight_through_a_10_nm_film_percent": 27, "width_of_hyperbolic_range_eV": 0.0, "absorption_of_a_small_sphere_in_water_um2_per_um3": {"400 to 700 nm": 15, "700 to 1350 nm": 5.0}, "mean_interband_ε2_from_800_to_2500_nm": 27}, "ground_state": {"method": "r²SCAN", "program": "dft", "energy_above_hull_meV_per_atom": 0, "magnetic_order": "antiferromagnetic"}, "notes_on_the_results": {"notes": ["The free electrons' plasma energy is 3.45 eV (3.3 across c and 3.7 along c). The plasmon is given for light polarised along c, where the crystal conducts best. That polarisation's ε₁ first rises through zero at 2.35 eV, but with an ε₂ of 11 that is too damped to count as a plasmon. The lowest zero that is sharp, or has little loss, is the plasmon at 17.54 eV.", "Up to 8 eV, the mean ε₂ of the transitions between bands has a local peak of 9.3 at 6.9 eV. For light polarised along c, the ε₂ of the transitions between bands is already over 1 at 0.3 eV, the lowest energy that is looked at, so no onset is given. A clear window, in which it stays under 1 just above the plasmon, is looked for only where the plasmon lies under 5 eV.", "At 633 nm, by axis, ε is 6.5 + 20i across c and −3.4 + 15i along c. Depending on the polarisation, it reflects 50% across c and 54% along c, a contrast of 4 points.", "The absorption of a small sphere of it in water has no strong, clear peak between 0.5 and 5 eV, but rises to 43 μm² per μm³ by 5 eV. The sphere's plasmon needs ε₁ near −3.5 and a small ε₂.", "From 0.59 eV to 2.35 eV, ε₁ is negative for one polarisation and positive for another, and that is the widest of several such stretches. But to count as hyperbolic it has to be larger in size than ε₂ in both, and no such range is 0.05 eV wide. Within that stretch it comes nearest at 0.84 eV, where ε is 14 + 24i across c and −17 + 47i along c."]}, "run_times": {"this_property": ["r²SCAN single point with independent-particle optics (10 atoms, 588 k-points, 147-point k-mesh for the optics, 141 bands, k·p interpolation between the k-points, spin-polarised): 2.5 min on 4 vCPUs (Intel Xeon)."]}}